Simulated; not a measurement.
{"formula": "Tl2Ag2HfSe4", "space_group": "C2/m", "property": "electric field gradients and quadrupole couplings", "method": {"name": "r²SCAN+rVV10", "program": "dft", "known_error": "In our tests on 74 crystals, 83 quadrupole couplings of various elements lay typically 10% from the measured ones, and within 25% four times in five, though small ones can be far off."}, "notes": ["The gradients are for atoms at rest. Vzz is the tensor's principal value of largest size. A coupling is the size of eQVzz/h, for the isotope's tabulated quadrupole moment Q (Stone, IAEA, INDC(NDS)-0833, 2021). A site's number counts its element's sites in the structure's order.", "Spin–orbit coupling is left out, which can move the gradients at and beside Tl and Hf. In our tests it moved some heavy elements' by next to nothing, and Bi's in Bi₂Se₃ by over half.", "We haven't compared a gradient at Tl with measurement, so the known error doesn't cover it.", "The remaining notes are on the crystal's structure and ground state.", "r²SCAN+rVV10 puts Cu's and Ag's filled d levels too high, so such a compound's gap is typically 0.6 to 1.1 eV too narrow, and can close."], "caution": "Some of these results are doubtful; see the notes after them.", "values": {"sites": {"Tl": {"Vzz_1e21_V_per_m2": -4.88, "asymmetry": 0.36}, "Ag": {"Vzz_1e21_V_per_m2": -1.93, "asymmetry": 0.25}, "Hf": {"Vzz_1e21_V_per_m2": 9.46, "asymmetry": 0.8, "Vzz_axis": "at 54° to its shortest bond (to Se)", "isotope": "177Hf", "quadrupole_coupling_size_MHz": 771, "highest_NQR_line_MHz": 154}, "Se1": {"Vzz_1e21_V_per_m2": 12.5, "asymmetry": 0.47}, "Se2": {"Vzz_1e21_V_per_m2": -5.08, "asymmetry": 0.98}}}, "structure": {"cell": {"a": 15.332, "b": 3.984, "c": 7.837, "beta": 111.56}, "sites": [["Tl", "4i", 0.1404, 0, 0.5806], ["Ag", "4i", 0.319, 0, 0.0352], ["Hf", "2a", 0, 0, 0], ["Se", "4i", 0.1876, 0, 0.2025], ["Se", "4i", 0.4963, 0, 0.2341]], "relaxed_in": "r²SCAN+rVV10", "starting_structure": "a calculated one from the Alexandria database"}, "ground_state": {"method": "r²SCAN+rVV10", "program": "dft", "energy_above_hull_meV_per_atom": 22, "magnetic_order": "none"}, "notes_on_the_results": {"notes": ["Where the asymmetry is near 1, Vzz's sign and axis say little."]}, "run_times": {"this_property": ["r²SCAN+rVV10 single point with electric field gradients (9 atoms, 200 k-points): 16 s on 16 vCPUs (Intel Xeon)."]}}